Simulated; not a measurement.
{"formula": "Rb2ZnSbH", "space_group": "P2_1/m", "property": "Mössbauer parameters", "of": {"nucleus": "121Sb"}, "method": {"name": "r²SCAN+rVV10", "program": "dft", "known_error": "In our tests its isomer shifts missed 16 measured ones by 0.5 mm/s on average, and its quadrupole couplings missed 83 measured ones of various elements, three of them Sb's, by 10% in the median."}, "notes": ["The parameters are for atoms at rest. Velocities are for the γ ray of 37.13 keV. The coupling is eQVzz, for the ground level's tabulated quadrupole moment Q of −543 mb (Stone, IAEA, INDC(NDS)-0833, 2021).", "The isomer shift is against InSb, from the density at the nucleus by a straight line that is fitted to the measured shifts of 16 sites. In our tests that line put InSb itself at +0.47 mm/s, and not at zero. How well it ranks similar crystals hasn't been tested.", "Spin–orbit coupling is left out, which can move the gradients at and beside Sb. In our tests it moved some heavy elements' by next to nothing, and Bi's in Bi₂Se₃ by over half.", "The remaining notes are on the crystal's structure and ground state.", "The gap in r²SCAN+rVV10 is typically 20 to 30% too narrow, by our tests."], "values": {"sites": {"Sb": {"isomer_shift_mm_per_s": 1.06, "quadrupole_coupling_mm_per_s": -5.1, "Vzz_1e21_V_per_m2": 11.6, "asymmetry": 0.35, "Vzz_axis": "along b"}}}, "structure": {"cell": {"a": 7.315, "b": 4.475, "c": 10.129, "beta": 108.95}, "sites": [["Rb", "2e", 0.1963, 0.25, 0.4029], ["Rb", "2e", 0.2147, 0.25, 0.9585], ["Zn", "2e", 0.5479, 0.25, 0.7622], ["Sb", "2e", 0.645, 0.25, 0.2846], ["H", "2e", 0.7902, 0.25, 0.8267]], "relaxed_in": "r²SCAN+rVV10", "starting_structure": "a calculated one from the Alexandria database"}, "ground_state": {"method": "r²SCAN+rVV10", "program": "dft", "energy_above_hull_meV_per_atom": 26, "magnetic_order": "none"}, "notes_on_the_results": {"notes": ["By Löwdin's projections, Sb's valence shell holds 1.77 s and 4.69 p electrons, of which the p orbital along the axis of Vzz holds 1.44 electrons, and the two across it 1.62 each on average. These counts move charge from anions to cations, so they compare only between sites with like neighbours, and to about 0.03 electron. In our tests an imbalance of under 0.2 electron followed the gradient poorly. In a few test crystals an s electron was worth about −19 mm/s of shift, and a p electron +1."]}, "run_times": {"this_property": ["r²SCAN+rVV10 single point with electric field gradients (10 atoms, 120 k-points): 39 s on 4 vCPUs (Intel Xeon).", "r²SCAN+rVV10 single point (10 atoms, 120 k-points): 36 s on 4 vCPUs (Intel Xeon).", "Together these used 5.0 vCPU-minutes."]}}